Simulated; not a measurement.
{"formula": "MnS2", "space_group": "Fd-3m", "property": "plasma frequency and Fermi velocity", "method": {"name": "r²SCAN", "program": "The DFT code and BoltzTraP2 26.3.1", "known_error": "In our tests on 28 metals, its plasma frequencies missed the measured ones by 13% in the median and were mostly too high, most of all in the magnets Fe and FeSn, at 1.7 and 2.6 times the measured."}, "notes": ["BoltzTraP2 interpolated the bands from 104 irreducible k-points. The sums over the Fermi surface are at 300 K, without spin–orbit coupling. The plasma frequency is Drude's, unscreened. All electrons are taken to have one mean free path λ, which isn't calculated. Correlations that make electrons heavier are left out.", "These are the figures of the magnetic order that is given, and can change much with that order.", "The remaining notes are on the crystal's structure and ground state.", "r²SCAN can give a metal moments that are too large, or that the real one lacks, and can choose the wrong order.", "r²SCAN's large moments on Mn made several metals' volumes over 5% too large in our tests."], "caution": "Some of these results are doubtful; see the notes after them.", "values": {"plasma_frequency_eV": 0.21, "rms_fermi_velocity_1e5_m_per_s": 1.54, "resistivity_times_mean_free_path_1e-16_ohm_m2": null, "spin_polarisation_of_current_percent": -60}, "structure": {"origin_choice": 2, "cell": {"a": 9.627}, "sites": [["Mn", "16c", 0, 0, 0], ["S", "32e", 0.2435, 0.2435, 0.2435]], "relaxed_in": "r²SCAN", "starting_structure": "a calculated one from the Materials Project"}, "ground_state": {"method": "r²SCAN", "program": "dft", "energy_above_hull_meV_per_atom": 9, "magnetic_order": "ferromagnetic"}, "notes_on_the_results": {"notes": ["The resistivity times λ is 2000 × 10⁻¹⁶ Ω m² in all directions. A product of over 999 isn't given as a value, since it is only rough, and the k-mesh's noise can make it far too low.", "The mean plasma frequency is 0.10 eV for the majority spin and 0.19 eV for the minority spin, which add in squares. In these sums the two spins have 0.01 and 0.01 states per eV and atom, with root-mean-square velocities of 0.89 and 2.17 × 10⁵ m/s. With one relaxation time, the current's spin polarisation is 60%, in favour of the minority spin.", "In this method it has few carriers, whose number rests on a slight overlap of the bands, so these figures are only rough.", "The remaining notes are on the crystal's structure and ground state.", "The crystal lies 9 meV per atom above another structure of this formula, one built by analogy with a form of VS₂, in space group P-3m1.", "The gap depends on the magnetic order: on the k-points of the final runs in r²SCAN, an order with opposed spins at +5.5 meV per Mn has a gap of about 0.4 eV, where the given order has none.", "The ground state's bands, in r²SCAN, touch or overlap only slightly, and that functional can close a real gap."]}, "run_times": {"this_property": ["r²SCAN single point with band energies, 5 runs (12 atoms, 8×8×8 k-mesh, spin-polarised): from 6 s (bands at 20 k-points) to 19 s (bands at 320 k-points) on 16 vCPUs, summing to 67 s.", "BoltzTraP2, band interpolation and Boltzmann transport, 3 runs (12 atoms, 12 bands): from 3 s (20 irreducible k-points) to 5 s (104 irreducible k-points) on 4 vCPUs, summing to 12 s.", "Together these used 19 vCPU-minutes."]}}